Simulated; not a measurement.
{"material": "Pnnm NiSb₂(110) on Fd-3m ScNi₂(110)", "family": "joints between two conductors", "design": {"substrate": "ScNi2", "film": "NiSb2", "fit": 1}, "method": "One abrupt interface between two stoichiometric slabs in vacuum, at 0 K, with the film strained to the substrate. Indices are on the axes of each space group's standard setting. Each crystal was relaxed beforehand in r²SCAN+rVV10 in VASP. The learned potential PET-MAD ranked its faces and endings, and with D3 chose the arrangement, and but for magnetic metals and some other magnets set the film's thinning and inner displacements and each slab's far face, which DFT holds as they are. r²SCAN+rVV10 in our DFT code (PAW, 480 eV, dipole correction) relaxed up to 6 Å on each side of the interface, and the same atoms of each slab alone, for up to three pairs of endings. The values are those of the pair with the highest work of separation less the cost of its two cuts, which is the potential's less what the bare slabs gain in DFT.", "check_against_measurements": {"summary": "The works were compared with published values for 30 pairs. The 6 pairs of solid elements, whose values rest on estimated surface energies, were 0.27 J/m² off (root mean square), but the 24 of a metal on a carbide, nitride or boride, mostly measured as liquid drops and then raised by 28% (the median by which the solid metals' calculated surface energies exceed their liquids' measured surface tensions), were 1.3 J/m² too high on average, and their differences hardly beat predicting none (1.15 against 1.26 J/m²). The work functions of 41 faces, nearly all of elements, were 0.31 eV off, and 0.11 eV too low on average. Works between other compounds, and the distance, are unchecked. About a fifth of the library was added after this comparison: most of its magnets, ordered alloys and semimetals, every crystal of over 24 atoms, and those with Pr, Nd or a noble gas.", "properties": {"work of separation": {"bar": "missed, with an error in a change of 1.18 J/m², against a bar of 0.45 and 1.44 for predicting no change", "least_change_taken_as_resolved": "1.45 J/m²"}, "contact potential": {"bar": "missed, with an error in a change of 0.41 eV, against a bar of 0.30 and 0.82 for predicting no change", "least_change_taken_as_resolved": "0.45 eV"}}}, "warnings": ["Nothing tests how far the two crystals would react in time, or whether this interface could be grown. Other faces, endings or oxygen contents can give very different values."], "substrate": {"formula": "ScNi2", "space_group": "Fd-3m", "lattice_lengths_A": [6.838, 6.838, 6.838], "face": "(110)", "cells_in_the_ending": 1, "outer_planes_before_relaxing": "Ni₂, Sc₂Ni₂ at 1.2 Å, Ni₂ at 2.4 Å", "on_the_relaxed_bare_face": "each element's outermost atom lies at a depth of 0.0 Å for Ni and 0.9 Å for Sc", "bare_work_function_eV": 4.24}, "film": {"formula": "NiSb2", "space_group": "Pnnm", "lattice_lengths_A": [5.172, 6.294, 3.848], "face": "(110)", "cells_in_the_ending": 1, "outer_planes_before_relaxing": "Sb, Ni₂ at 0.6 Å, Sb at 1.1 Å, Sb at 2.2 Å", "on_the_relaxed_bare_face": "each element's outermost atom lies at a depth of 0.0 Å for Sb and 0.5 Å for Ni", "note": "The lattice lengths are the unstrained crystal's, and the bare levels the strained film's.", "bare_work_function_eV": 4.71}, "fit": "3 cells of NiSb₂(110) on 3 of ScNi₂(110), with [1-10] along [1-1-2], in 99.2 Å² and 144 atoms; the film is strained by +2.8% and +2.6% in the plane and −1.6% along its normal", "values": {"work_of_separation_J_per_m2": 3.06, "shortest_distance_across_A": 2.23, "contact_potential_eV": 0.48}, "standard_errors": {"work_of_separation_J_per_m2": 0.03, "contact_potential_eV": 0.29, "shortest_distance_across_A": 0.08}, "definitions": {"work_of_separation_J_per_m2": "The energy to part the interface into two relaxed slabs, with the film still strained.", "shortest_distance_across_A": "The shortest distance between an atom of the substrate and one of the film.", "contact_potential_eV": "The film's work function less the substrate's, on the bare faces that join.", "standard_errors": "Rough allowances for tied endings, a field in a slab, charge in r²SCAN's bands or a semimetal's gap on the k-mesh. They aren't statistical, and leave out the method's own error."}, "search": ["the learned potential PET-MAD, with D3's dispersion, relaxed 96 placings of 9 pairs of endings, and has a work of separation of 3.31 J/m² for this one", "ScNi₂ ends, before relaxing and in one cell of its face, in Ni₂, Sc₂Ni₂ at 1.2 Å, Ni₂ at 2.4 Å", "NiSb₂ ends, before relaxing and in one cell of its face, in Sb, Ni₂ at 0.6 Å, Sb at 1.1 Å, Sb at 2.2 Å"], "other_endings": ["in the same DFT with ScNi₂ ending in Sc₂Ni₂, Ni₂ at 1.2 Å, Sc₂Ni₂ at 2.4 Å, which ranks 0.07 J/m² behind: contact potential +1.06 eV and work of separation 2.99 J/m², with a bare work function of 3.66 eV for ScNi₂ and Sb–Ni nearest across (its joined cell's furthest atom, of Sb, moved 1.53 Å; less sure, for a rearranged joined cell and the start of a reaction or of mixing)", "in the same DFT with NiSb₂ ending in Sb, Sb at 0.6 Å, Sb at 1.8 Å, Ni₂ at 2.3 Å, which ranks 0.26 J/m² behind: contact potential +0.39 eV and work of separation 2.78 J/m², with a bare work function of 4.63 eV for NiSb₂ and Sb–Ni nearest across (its joined cell's furthest atom, of Sc, moved 0.81 Å)", "another pair of endings ties with the first, in this ranking or in the potential's alone, so its values could have come first"], "bonding": "shortest distance across 2.23 Å (Ni–Ni, the film's atom first); contacts within 1.17 times their covalent radii and 0.7 Å of both atoms' shortest: Ni–Ni 9.1 per nm² at 2.23–2.82 Å, Sb–Ni 19.2 per nm² at 2.50–2.98 Å, Ni–Sc 6.0 per nm² at 2.77–2.94 Å, Sb–Sc 7.1 per nm² at 2.84–3.21 Å", "structure": {"cell_A": [[4.835, 6.838, 0.0], [-9.67, 6.838, 0.0], [0.0, 0.0, 35.84]], "symbols": "Sc Sc Ni Ni Ni Ni Sc Sc Ni Ni Ni Ni Sc Sc Ni Ni Ni Ni Sc Sc Ni Ni Ni Ni Sc Sc Ni Ni Ni Ni Sc Sc Ni Ni Ni Ni Sc Sc Ni Ni Ni Ni Sc Sc Ni Ni Ni Ni Sc Sc Ni Ni Ni Ni Sc Sc Ni Ni Ni Ni Sc Sc Ni Ni Ni Ni Sc Sc Ni Ni Ni Ni Sc Sc Ni Ni Ni Ni Sc Sc Ni Ni Ni Ni Sc Sc Ni Ni Ni Ni Sb Sb Sb Ni Ni Sb Sb Sb Sb Ni Ni Sb Sb Sb Sb Ni Ni Sb Sb Sb Sb Ni Ni Sb Sb Sb Sb Ni Ni Sb Sb Sb Sb Ni Ni Sb Sb Sb Sb Ni Ni Sb Sb Sb Sb Ni Ni Sb Sb Sb Sb Ni Ni Sb", "substrate_atoms": 90, "positions_from_the_learned_potential_A": [[-4.83, 12.1, 6.91], [-2.41, 10.13, 6.91], [-1.21, 7.69, 7.11], [-3.63, 7.69, 7.11], [-7.25, 5.86, 7.91], [-4.84, 9.53, 7.91], [-2.41, 8.53, 9.31], [-4.83, 6.86, 9.31], [-3.63, 11.11, 9.22], [-6.04, 4.28, 9.21], [-4.83, 9.41, 10.42], [-7.25, 5.97, 10.42], [-4.84, 11.97, 11.63], [-2.42, 10.26, 11.63], [-1.21, 7.69, 11.63], [-3.63, 7.69, 11.63], [-7.25, 5.99, 12.83], [-4.83, 9.41, 12.79], [-2.41, 8.58, 14.09], [-4.82, 6.84, 14.03], [-3.63, 11.12, 14.03], [-6.04, 4.29, 14.01], [-4.86, 9.41, 15.17], [-7.25, 5.97, 15.25], [-4.81, 12.03, 16.55], [-2.35, 10.34, 16.48], [-1.19, 7.77, 16.55], [-3.63, 7.71, 16.35], [-7.14, 6.0, 17.69], [-4.9, 9.44, 17.53], [0.0, 5.26, 6.91], [-7.25, 10.13, 6.91], [-6.05, 7.69, 7.11], [-8.46, 7.69, 7.11], [2.42, 5.86, 7.91], [-0.0, 2.69, 7.91], [-7.25, 8.53, 9.31], [0.0, 0.02, 9.31], [1.21, 4.27, 9.22], [-6.04, 11.11, 9.21], [0.0, 2.58, 10.42], [2.42, 5.97, 10.42], [0.0, 5.13, 11.63], [-7.25, 10.26, 11.63], [-6.04, 7.69, 11.63], [-8.46, 7.69, 11.63], [2.41, 5.95, 12.75], [-0.01, 2.53, 12.84], [-7.24, 8.5, 14.03], [-4.83, 13.66, 14.09], [1.21, 4.24, 14.0], [-6.05, 11.11, 13.98], [-0.02, 2.53, 15.29], [2.41, 6.01, 15.06], [-0.06, 5.03, 16.35], [-7.33, 10.06, 16.45], [-6.04, 7.69, 16.41], [-8.46, 7.66, 16.51], [2.28, 5.69, 17.28], [-0.03, 2.47, 17.83], [-4.83, 5.26, 6.91], [-2.41, 3.29, 6.91], [3.62, 7.69, 7.11], [1.21, 7.69, 7.11], [-2.42, 5.86, 7.91], [-0.0, 9.53, 7.91], [2.42, 8.53, 9.31], [0.0, 6.86, 9.31], [-3.63, 4.27, 9.22], [-1.21, 4.28, 9.21], [0.0, 9.41, 10.42], [-2.42, 5.97, 10.42], [-4.84, 5.13, 11.63], [-2.42, 3.42, 11.63], [3.63, 7.69, 11.63], [1.21, 7.69, 11.63], [-2.4, 5.99, 12.83], [0.01, 9.42, 12.79], [-2.41, 1.71, 14.05], [-0.0, 6.89, 14.05], [-3.62, 4.29, 14.02], [-1.21, 4.25, 14.03], [0.01, 9.42, 15.16], [-2.37, 5.98, 15.25], [-4.74, 5.29, 16.56], [-2.37, 3.33, 16.56], [3.61, 7.63, 16.46], [1.2, 7.67, 16.37], [-2.45, 5.96, 17.67], [0.18, 9.69, 17.44], [1.12, 4.17, 28.93], [-0.56, 1.8, 28.36], [1.13, 7.61, 27.42], [1.82, 5.18, 26.77], [-2.24, 2.85, 26.71], [-0.75, 4.96, 26.45], [-0.75, 1.54, 25.17], [2.46, 6.08, 24.55], [-0.75, 4.96, 23.42], [-0.06, 2.48, 22.8], [0.72, 7.03, 22.94], [-2.62, 2.32, 22.32], [2.2, 5.74, 21.33], [0.61, 3.3, 20.41], [-2.64, 2.35, 19.38], [2.96, 6.82, 19.17], [-1.14, 4.39, 18.97], [0.28, 6.56, 18.69], [-2.11, 6.45, 28.93], [-3.78, 4.08, 28.36], [-2.1, 9.89, 27.42], [-1.4, 7.46, 26.77], [-5.46, 5.13, 26.71], [-3.97, 7.24, 26.45], [-3.97, 3.82, 25.17], [-0.76, 8.36, 24.55], [-3.98, 7.24, 23.42], [-3.33, 4.76, 22.85], [-2.51, 9.33, 22.96], [-5.87, 4.57, 22.31], [-1.16, 7.83, 21.48], [-2.79, 5.6, 20.45], [-5.89, 4.5, 19.32], [-0.46, 8.83, 19.4], [-4.6, 6.69, 18.92], [-2.86, 8.46, 18.67], [-5.33, 8.73, 28.93], [-7.01, 6.36, 28.36], [-5.32, 12.17, 27.42], [-4.62, 9.74, 26.77], [-8.69, 7.41, 26.71], [-7.19, 9.52, 26.45], [-7.2, 6.1, 25.17], [-3.99, 10.64, 24.55], [-7.2, 9.52, 23.42], [-6.53, 7.03, 22.89], [-5.71, 11.61, 22.91], [-9.06, 6.85, 22.24], [-4.21, 10.3, 21.32], [-5.83, 7.96, 20.68], [-9.03, 6.9, 19.2], [-3.62, 11.09, 18.98], [-7.37, 8.73, 18.86], [-6.22, 11.01, 18.96]], "relaxed_positions_A": [[-4.83, 12.1, 6.91], [-2.41, 10.13, 6.91], [-1.21, 7.69, 7.11], [-3.63, 7.69, 7.11], [-7.25, 5.86, 7.91], [-4.84, 9.53, 7.91], [-2.41, 8.53, 9.31], [-4.83, 6.86, 9.31], [-3.63, 11.11, 9.22], [-6.04, 4.28, 9.21], [-4.83, 9.41, 10.42], [-7.25, 5.97, 10.42], [-4.84, 11.97, 11.63], [-2.42, 10.26, 11.63], [-1.21, 7.69, 11.63], [-3.63, 7.69, 11.63], [-7.25, 5.98, 12.84], [-4.83, 9.43, 12.8], [-2.43, 8.57, 14.09], [-4.82, 6.83, 14.03], [-3.63, 11.13, 14.04], [-6.04, 4.29, 14.04], [-4.84, 9.41, 15.17], [-7.25, 5.99, 15.27], [-4.81, 12.06, 16.55], [-2.35, 10.36, 16.49], [-1.21, 7.76, 16.57], [-3.64, 7.72, 16.38], [-7.15, 6.02, 17.71], [-4.87, 9.48, 17.51], [0.0, 5.26, 6.91], [-7.25, 10.13, 6.91], [-6.05, 7.69, 7.11], [-8.46, 7.69, 7.11], [2.42, 5.86, 7.91], [-0.0, 2.69, 7.91], [-7.25, 8.53, 9.31], [0.0, 0.02, 9.31], [1.21, 4.27, 9.22], [-6.04, 11.11, 9.21], [0.0, 2.58, 10.42], [2.42, 5.97, 10.42], [0.0, 5.13, 11.63], [-7.25, 10.26, 11.63], [-6.04, 7.69, 11.63], [-8.46, 7.69, 11.63], [2.41, 5.95, 12.77], [-0.01, 2.54, 12.86], [-7.25, 8.51, 14.02], [-4.83, 13.67, 14.07], [1.21, 4.24, 14.01], [-6.04, 11.12, 14.01], [-0.01, 2.52, 15.31], [2.41, 6.02, 15.09], [-0.05, 5.03, 16.36], [-7.32, 10.07, 16.46], [-6.04, 7.71, 16.4], [-8.47, 7.68, 16.53], [2.28, 5.7, 17.32], [-0.08, 2.49, 17.84], [-4.83, 5.26, 6.91], [-2.41, 3.29, 6.91], [3.62, 7.69, 7.11], [1.21, 7.69, 7.11], [-2.42, 5.86, 7.91], [-0.0, 9.53, 7.91], [2.42, 8.53, 9.31], [0.0, 6.86, 9.31], [-3.63, 4.27, 9.22], [-1.21, 4.28, 9.21], [0.0, 9.41, 10.42], [-2.42, 5.97, 10.42], [-4.84, 5.13, 11.63], [-2.42, 3.42, 11.63], [3.63, 7.69, 11.63], [1.21, 7.69, 11.63], [-2.4, 5.99, 12.84], [-0.01, 9.43, 12.81], [-2.42, 1.72, 14.05], [-0.0, 6.88, 14.05], [-3.62, 4.29, 14.04], [-1.22, 4.25, 14.04], [0.01, 9.42, 15.18], [-2.38, 6.0, 15.26], [-4.74, 5.32, 16.58], [-2.38, 3.36, 16.56], [3.59, 7.65, 16.47], [1.18, 7.67, 16.38], [-2.44, 5.94, 17.69], [0.19, 9.7, 17.46], [1.09, 4.12, 28.98], [-0.59, 1.75, 28.41], [1.1, 7.56, 27.47], [1.79, 5.13, 26.82], [-2.27, 2.79, 26.75], [-0.78, 4.91, 26.5], [-0.78, 1.48, 25.22], [2.43, 6.02, 24.59], [-0.78, 4.9, 23.47], [-0.09, 2.44, 22.85], [0.69, 6.97, 22.99], [-2.65, 2.26, 22.35], [2.17, 5.7, 21.39], [0.57, 3.31, 20.49], [-2.62, 2.35, 19.37], [2.96, 6.8, 19.24], [-1.14, 4.42, 19.0], [0.29, 6.6, 18.7], [-2.14, 6.4, 28.98], [-3.81, 4.03, 28.41], [-2.13, 9.84, 27.47], [-1.43, 7.4, 26.82], [-5.49, 5.07, 26.75], [-4.0, 7.19, 26.5], [-4.0, 3.76, 25.22], [-0.79, 8.3, 24.59], [-4.01, 7.18, 23.47], [-3.35, 4.71, 22.91], [-2.55, 9.27, 22.99], [-5.89, 4.52, 22.37], [-1.14, 7.83, 21.5], [-2.74, 5.58, 20.57], [-5.87, 4.51, 19.32], [-0.45, 8.85, 19.42], [-4.47, 6.63, 19.01], [-2.86, 8.5, 18.7], [-5.36, 8.67, 28.98], [-7.03, 6.31, 28.41], [-5.35, 12.12, 27.47], [-4.65, 9.68, 26.82], [-8.72, 7.35, 26.75], [-7.22, 9.47, 26.5], [-7.22, 6.04, 25.22], [-4.02, 10.58, 24.59], [-7.23, 9.46, 23.47], [-6.55, 6.99, 22.92], [-5.74, 11.56, 22.96], [-9.09, 6.81, 22.3], [-4.23, 10.26, 21.36], [-5.86, 7.92, 20.67], [-9.04, 6.9, 19.22], [-3.61, 11.11, 19.01], [-7.46, 8.8, 18.92], [-6.2, 11.02, 18.96]], "largest_force_eV_per_A": 0.02}, "run_times": ["structure search with the learned potential PET-MAD and D3 (144 atoms): 464 s on 16 vCPUs (AMD EPYC).", "r²SCAN+rVV10 relaxation of a slab in our DFT code, 7 runs (54 to 144 atoms): 55 to 495 s each on 16 vCPUs (AMD EPYC).", "r²SCAN+rVV10 single point of a slab in our DFT code, 7 runs (54 to 144 atoms): 81 to 479 s each on 16 vCPUs (AMD EPYC, Intel Xeon)."]}